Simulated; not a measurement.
{"formula": "Sc4S3", "space_group": "Cmmm", "property": "surface energy and work function", "of": {"face": "(1 1 0)", "termination": "half a plane of S, with 2 Sc at 1.47 Å beneath it as cut"}, "method": {"name": "r²SCAN on a slab", "program": "dft", "known_error": "In our r²SCAN tests, work functions were 0.2 eV too low on average and up to 0.7 (37 faces of 16 crystals), and five elements' mean surface energies within 21% of measurement; compounds' are untested."}, "notes": ["The surface stress is rough: in our test on one face of a metal, it went from 0.8 to 1.9 N/m with the mesh and the thickness.", "The cut leaves half of one plane on each side, and a face that ends in a whole plane can have very different values.", "The cut breaks 26.4 Sc–Sc (3.61 to 3.62 Å) and 13.2 Sc–S (2.55 to 2.56 Å) bonds per nm², for the two new faces together.", "The slab is bare and stoichiometric. A learned potential (PET-OMat) chose its cut and starting positions, from which r²SCAN relaxed it. A reconstruction may have been missed, and no other thickness was tried."], "values": {"surface_energy_J_per_m2": 1.36, "work_function_eV": 4.37, "tensile_surface_stress_averaged_over_directions_N_per_m": 1.2, "outer_atoms_move_out_from_slab_middle_A": {"S": 0.04}}, "structure": {"cell": {"a": 7.232, "b": 10.189, "c": 3.638}, "sites": [["Sc", "4g", 0.2498, 0, 0], ["Sc", "4j", 0, 0.2501, 0.5], ["S", "2c", 0.5, 0, 0.5], ["S", "4e", 0.25, 0.25, 0]], "relaxed_in": "r²SCAN", "starting_structure": "a calculated one from the Alexandria database", "slab": {"atoms": 42, "thickness_A": 17.7, "surface_cell": {"a": 3.64, "b": 12.49, "gamma": 90.0}}}, "ground_state": {"method": "r²SCAN", "program": "dft", "energy_above_hull_meV_per_atom": 10, "magnetic_order": "none"}, "notes_on_the_results": {"notes": ["Another cut of this face gives 1.35 J/m², as the mean of its two sides."]}, "run_times": {"this_property": ["The learned potential PET-OMat, first guess at the structure, which DFT may not use (7 atoms): 11 s on 4 vCPUs (AMD EPYC).", "The learned potential PET-OMat, screening and relaxations of candidate slabs, 3 runs (at most 112 atoms): from 60 s (1 face) to 2.3 min (13 faces) on 16 vCPUs (AMD EPYC), summing to 4.3 min.", "r²SCAN relaxation in a fixed cell, 2 runs (cell with vacuum, 5 steps): 49 s (28 atoms, 25 k-points) and 90 s (21 atoms, 50 k-points) on 4 vCPUs (Intel Xeon).", "r²SCAN single point, 4 runs: from 24 s (7 atoms, 1,560 k-points) to 2.9 min (21 atoms, 120 k-points, cell with vacuum) on 4 vCPUs (Intel Xeon), summing to 5.4 min.", "r²SCAN relaxation in a fixed cell, 2 runs (cell with vacuum, 5 steps): 45 s (21 atoms, 60 k-points) and 51 s (42 atoms, 30 k-points) on 16 vCPUs (AMD EPYC).", "r²SCAN single point, 4 runs: from 12 s (7 atoms, 1,485 k-points) to 40 s (42 atoms, 75 k-points, cell with vacuum) on 16 vCPUs (AMD EPYC), summing to 1.8 min.", "Together these used 2.6 vCPU-hours.", "These runs were for 4 cuts of its faces together."]}}